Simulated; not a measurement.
{"formula": "Fr2NaEuF6", "space_group": "Fm-3m", "property": "electric field gradients and quadrupole couplings", "method": {"name": "r²SCAN", "program": "dft", "known_error": "In our tests on 74 crystals, none a known magnet or with a U, 83 quadrupole couplings lay typically 10% from the measured ones, but small ones can be far off, and in four salts with nearly degenerate d orbitals Fe's Mössbauer splittings were mostly 1.6 to 3 times too large."}, "notes": ["The gradients are for atoms at rest. Vzz is the tensor's principal value of largest size. A coupling is the size of eQVzz/h, for the isotope's tabulated quadrupole moment Q (Stone, IAEA, INDC(NDS)-0833, 2021).", "Spin–orbit coupling is left out, which can move the gradients at and beside Eu. In our tests it moved some heavy elements' by next to nothing, and Bi's in Bi₂Se₃ by over half.", "We haven't compared a gradient at Fr with measurement, so the known error doesn't cover it.", "The gradients are those of the magnetic state, whose order, uneven filling of the orbitals or slight distortion can give a site a gradient or an asymmetry that the structure's symmetry forbids. Where it makes a site's atoms differ, the largest is given. An NQR line leaves out the hyperfine field of that order, which would split it.", "The remaining notes are on the crystal's structure and ground state.", "Nearly all the compounds of Fr from which the hull is built are copies of like elements' compounds, so a missing competing phase is likelier than usual.", "r²SCAN puts Eu's filled 4f levels too high, which narrows the gap of a compound of divalent Eu or closes it, and its volume can be 5% too small. It also binds trivalent Eu too weakly, by about 0.6 eV for each Eu atom beyond its usual error, in our test against measurement.", "Beside the open 4f shell of trivalent Ce, Eu or Yb, the gap in r²SCAN usually opens at the 4f levels, and was 4 to 8 times too narrow in our tests on five oxides.", "With spin–orbit coupling a gap in r²SCAN is usually too narrow, so it needn't be nearer the real one than the gap without.", "r²SCAN can choose the wrong magnetic order, or give one to a crystal that really has none."], "caution": "The crystal's structure or ground state is in some doubt; see the notes after the results.", "values": {"sites": {"Fr": {"Vzz_1e21_V_per_m2": -0.24, "asymmetry": 0.0}, "Na": {"Vzz_1e21_V_per_m2": -0.041, "asymmetry": 0.0, "isotope": "23Na", "quadrupole_coupling_size_MHz": 0.102, "highest_NQR_line_MHz": 0.051}, "Eu": {"Vzz_1e21_V_per_m2": null}, "F": {"Vzz_1e21_V_per_m2": 1.59, "asymmetry": 0.11, "Vzz_axis": "towards a neighbouring Na"}}}, "structure": {"cell": {"a": 9.207}, "sites": [["Fr", "8c", 0.25, 0.25, 0.25], ["Na", "4a", 0, 0, 0], ["Eu", "4b", 0.5, 0.5, 0.5], ["F", "24e", 0.257, 0, 0]], "relaxed_in": "r²SCAN", "starting_structure": "a guess, made by putting other elements into another crystal's structure, with its cell estimated from like compounds, by learned potentials and a fit to DFT's volumes"}, "ground_state": {"method": "r²SCAN", "program": "dft", "energy_above_hull_meV_per_atom": 0, "magnetic_order": "ferromagnetic", "kind_of_order_is_decided_in_this_method": false}, "notes_on_the_results": {"notes": ["In 10²¹ V/m², Vzz comes out as +1.47 (asymmetry 0.00) at Eu. That isn't given as a value, since the f shell isn't half full, and this calculation can't be relied on for which of its orbitals are filled.", "Among the atoms of F, Vzz lies along 3 different directions.", "By Löwdin's projections, F's p orbital along the axis of Vzz holds 1.88 electrons, and the two across it 1.91 each on average. These counts move charge from anions to cations, so they compare only between sites with like neighbours, and to about 0.03 electron. In our tests an imbalance of under 0.2 electron followed the gradient poorly.", "The remaining notes are on the crystal's structure and ground state.", "Its Eu has a moment of about 6 μB, which marks it as trivalent, or nearly so. The real trivalent ion has no moment in its ground state, since its orbital moment, which is left out here, cancels its spin. r²SCAN also puts its one empty majority-spin 4f level at or just above the Fermi level, which closes any real gap or makes it far too narrow.", "The magnetic order is undecided, since the lowest states are too close to rank with confidence.", "A distortion to a lower symmetry strains the crystal by up to 0.5% and shifts atoms by up to 0.02 Å, which is averaged out in the structure that is given."]}, "run_times": {"this_property": ["r²SCAN single point with electric field gradients (10 atoms, 6×6×6 k-mesh, spin-polarised): 43 s on 4 vCPUs (Intel Xeon).", "r²SCAN single point (10 atoms, 6×6×6 k-mesh, spin-polarised): 59 s on 4 vCPUs (Intel Xeon).", "Together these used 6.8 vCPU-minutes."]}}